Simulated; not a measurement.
{"formula": "NaTl3Se2", "space_group": "C2/m", "property": "electric field gradients and quadrupole couplings", "method": {"name": "r²SCAN+rVV10", "program": "dft", "known_error": "In our tests on 74 crystals, 83 quadrupole couplings of various elements lay typically 10% from the measured ones, and within 25% four times in five, though small ones can be far off."}, "notes": ["The gradients are for atoms at rest. Vzz is the tensor's principal value of largest size. A coupling is the size of eQVzz/h, for the isotope's tabulated quadrupole moment Q (Stone, IAEA, INDC(NDS)-0833, 2021). A site's number counts its element's sites in the structure's order.", "Spin–orbit coupling is left out, which can move the gradients at and beside Tl. In our tests it moved some heavy elements' by next to nothing, and Bi's in Bi₂Se₃ by over half.", "We haven't compared a gradient at Tl1, Tl2 and Tl3 with measurement, so the known error doesn't cover it.", "The remaining notes are on the crystal's structure and ground state.", "Without spin–orbit coupling, a narrow gap in r²SCAN+rVV10 of a compound of Sb, Te, Hg or Tl can be too wide as well as too narrow.", "With spin–orbit coupling a gap in r²SCAN+rVV10 is usually too narrow, so it needn't be nearer the real one than the gap without."], "caution": "Some of these results are doubtful; see the notes after them.", "structure": {"cell": {"a": 16.88, "b": 4.349, "c": 12.061, "beta": 122.19}, "sites": [["Na", "4i", 0.0826, 0, 0.1625], ["Tl", "4i", 0.1474, 0, 0.5185], ["Tl", "4i", 0.2622, 0, 0.8637], ["Tl", "4i", 0.4418, 0, 0.264], ["Se", "4i", 0.115, 0, 0.9479], ["Se", "4i", 0.3579, 0, 0.6614]], "relaxed_in": "r²SCAN+rVV10", "starting_structure": "a calculated one from the Alexandria database"}, "values": {"sites": {"Na": {"Vzz_1e21_V_per_m2": -0.33, "asymmetry": 1.0, "isotope": "23Na", "quadrupole_coupling_size_MHz": 0.84, "highest_NQR_line_MHz": 0.485}, "Tl1": {"Vzz_1e21_V_per_m2": -8.97, "asymmetry": 0.04}, "Tl2": {"Vzz_1e21_V_per_m2": -5.63, "asymmetry": 0.82}, "Tl3": {"Vzz_1e21_V_per_m2": -11.3, "asymmetry": 0.4}, "Se1": {"Vzz_1e21_V_per_m2": -6.97, "asymmetry": 0.47}, "Se2": {"Vzz_1e21_V_per_m2": 8.46, "asymmetry": 0.22}}}, "ground_state": {"method": "r²SCAN+rVV10", "program": "dft", "energy_above_hull_meV_per_atom": 30, "magnetic_order": "none"}, "notes_on_the_results": {"notes": ["Where the asymmetry is near 1, Vzz's sign and axis say little."]}, "run_times": {"this_property": ["r²SCAN+rVV10 single point with electric field gradients (12 atoms, 108 k-points): 17 s on 16 vCPUs (Intel Xeon)."]}}